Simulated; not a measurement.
{"formula": "LaF3", "space_group": "P6_3cm", "property": "band gap under pressure", "method": {"name": "r²SCAN, from cells of slightly less and more volume with the shape and atoms relaxed, at 0 K", "program": "dft", "known_error": "In our tests of r²SCAN on nine mostly stiff crystals without moments, the gap's dE/d ln V was on average 1.0 eV from the measured one and its dE/dP 7 meV per GPa, though a soft crystal's error per GPa can be many times that."}, "notes": ["The remaining notes are on the crystal's structure and ground state.", "The gap of a halide in r²SCAN is typically 25 to 35% too narrow, by our tests."], "caution": "Some of these results are doubtful; see the notes after them.", "structure": {"cell": {"a": 7.179, "c": 7.348}, "sites": [["La", "6c", 0.3267, 0, 0], ["F", "2a", 0, 0, 0.0716], ["F", "4b", "1/3", "2/3", 0.4537], ["F", "6c", 0.2802, 0, 0.3312], ["F", "6c", 0.3755, 0, 0.6686]], "relaxed_in": "r²SCAN", "starting_structure": "a calculated one from the Materials Project"}, "values": {"gap_slope_with_pressure_meV_per_GPa": 43.5, "gap_slope_with_log_volume_eV": -4.85, "least_direct_gap_slope_with_log_volume_eV": -4.85, "hydrostatic_bulk_modulus_GPa": 112}, "measured": ["Measured on LaF3 (tysonite, P-3c1): bulk modulus 104.9 GPa.", "Measured on LaF3 (P-3c1): bulk modulus 100 GPa.", "Measured on LaF3 (phase not stated): bulk modulus 160.5 GPa (high-pressure phase)."], "ground_state": {"method": "r²SCAN", "program": "dft", "energy_above_hull_meV_per_atom": 0, "band_gap_eV": 7.05, "magnetic_order": "none"}, "notes_on_the_results": {"notes": ["With 2% less and more volume (steps of 0.02 in ln V), and the shape and atoms relaxed, the pressure changes by +2.32 and −2.14 GPa, which is a bulk modulus of 112 GPa. Each 1% of volume changes a by 0.35% and c by 0.31%.", "The r²SCAN gap changes by +95 meV when squeezed and by −99 meV when stretched, so dE/d ln V is −4.85 eV and dE/dP is 43.5 meV per GPa.", "The gap stays direct, so the least direct gap has nearly the same slope.", "Its elastic constants didn't settle whether the structure is mechanically stable, and these results are for it with its symmetry kept."]}, "run_times": {"this_property": ["r²SCAN relaxation in a fixed cell, 5 runs (24 atoms, 135 k-points): from 11 s (1 step) to 23 s (4 steps) on 16 vCPUs (AMD EPYC), summing to 90 s.", "r²SCAN single point with band energies, 3 runs (24 atoms, bands at 18 k-points): from 26 s (48 k-points) to 28 s (4×4×4 k-mesh) on 4 vCPUs (AMD EPYC), summing to 81 s.", "Together these used 29 vCPU-minutes."]}}